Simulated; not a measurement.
{"material": "amorphous WO₃", "defect": "Re in place of W", "method": "These results are calculated by density functional theory, in the hybrid HSE06 unless a key names another functional. The film is modelled by 6 periodic cells, with no surface, which were chosen from 7 for a low energy and a wide gap. First the learned potential PET-MAD-S 1.6 quenched them from the melt at about 70 K/ps, with springs to keep hot anions from pairing. r²SCAN then aged each by keeping whichever of over 100 local disturbances lowered it, and r²SCAN+rVV10 relaxed it to zero stress. Plain r²SCAN then relaxed its atoms once more. Each site is a random W atom of a cell. The film only relaxes about the defect, and isn't melted or annealed with it, so an impurity that was there during growth may be bonded otherwise. Our plane-wave PAW DFT code relaxed each charge at fixed volume and spin, first in r²SCAN (500 eV) from distorted starts and from the neighbouring charges' structures, and then in HSE06 (450 eV) from the best of those, at Γ. Spin–orbit coupling and zero-point motion are left out. Charged cells have Kumagai and Oba's correction, and vertical levels that of Gake et al., both in our own code, with the film's dielectric constants from perturbation theory in r²SCAN, at Γ in one to three of its cells.", "known_error": "In our tests, mostly on vacancies, H and main-group guests in oxides and nitrides, a site's thermodynamic level in HSE06 moved by 0.05 eV in VASP at the same structures (root mean square), by 0.2 in a cell four times as large, and by 0.2 with 60% more starts, which moved a mean of six sites by 0.1. Most hardly moved, and a few by 1 eV or more. Those starts moved HSE06's vertical levels by 0.4 eV, and formation energies in both HSE06 and r²SCAN by 0.2, apart from two sites in Si₃N₄. Where we compared them, HSE06's gaps of such cells lay from about 1.5 eV under measured ones (SiO₂ and AlN) to about 1 over (Nb₂O₅), so whether a level near an edge is in a real film's gap isn't settled.", "check_against_measurements": "In HSE06, eleven vertical levels in amorphous oxides were 0.9 eV from measured absorption, photoemission and detrapping energies (root mean square), which misses our bar of 0.6, though an absorption also has the attraction that these leave out. The error in a change was 1.2 eV, against 2.1 for predicting none. HSE06's thermodynamic levels in two silicate glasses failed against redox potentials in melts: under 80% of pairs were in order, and changes were worse than predicting none. A melt compensates each charge and these cells don't, and the errors follow the defect's charge, by about 1 eV for each unit.", "definitions": "A level is the Fermi level at which two relaxed charges are equal in energy, whatever barrier lies between them. A vertical level keeps the atoms of its first charge, and has no attraction between electron and hole. Each method's edges are its own highest filled and lowest empty levels of the same cell with nothing added. They can be tail states, and they and the film's own traps can lie on the miscoordinated atoms that a fast quench leaves. U is the level at which a charge gains an electron less that at which it loses one. It is given only at sites where every carrier is on or beside the defect, and the spin on the Re changes in both steps with no bond between anions made or broken, so its mean needn't be the difference of the mean levels. A carrier counts as spread if under about half of it lies in a sphere of 15 atoms' volume. So small a cell can't hold a shallow, hydrogen-like state. A state with no unpaired electron is spin-restricted. Each method has its own state of each charge, which is the lowest that it found, except that one with a spread carrier has to be 0.7 eV lower to count, and one with a carrier trapped elsewhere 0.5 eV. Charges that weren't tried can be lower, as the film itself can trap further carriers. A bond is any contact within 0.45 Å of the covalent radii's sum that no third atom bridges at over 80°. Formation energies have the Fermi level at the method's own valence edge, and exchange atoms with hcp Re and bcc W. They leave out what the glass itself gained, where undoing the defect shows a gain. If the Re held all the change, its formal valence would be the charge plus 6. An atom's spin or share is that in its Voronoi cell.", "charges_tried": ["+1", "0", "−1", "−2", "−3"], "site": "5 of 6", "place_angstrom": [1.88, 4.44, 8.73], "bonds_of_the_W_that_was_there_in_r2scan": "O at 1.69, O at 1.87, O at 1.90, O at 2.01, O at 2.04, O at 2.13 Å", "the_host_cells_atoms_by_number_of_bonds_in_r2scan": {"O": {"1": 19, "2": 59, "3": 2, "4": 1}, "W": {"4": 2, "5": 11, "6": 14}}, "structure_before_relaxing_made_from_the_r2scan_host": {"lattice_angstrom": [[13.374, -1.443, -0.63], [-1.447, 11.248, -0.849], [-0.595, -0.816, 14.211]], "positions_angstrom": {"O1": [7.93, -0.95, 10.58], "O2": [1.66, 8.28, 4.82], "O3": [2.89, 4.2, 7.18], "O4": [11.06, 7.32, 10.98], "O5": [3.67, 4.47, -1.03], "O6": [5.8, 1.0, 13.65], "O7": [8.21, 0.71, 8.37], "O8": [-0.3, 8.32, -0.33], "O9": [2.09, 5.77, 5.51], "O10": [-0.54, 13.14, 4.36], "O11": [12.19, 4.43, -0.32], "O12": [3.42, 1.21, 6.12], "O13": [3.46, 5.69, 9.43], "O14": [5.84, 3.75, 13.63], "O15": [7.84, 7.04, 8.69], "O16": [6.9, 5.35, 4.56], "O17": [5.08, 8.54, 5.08], "O18": [1.64, 6.69, -0.65], "O19": [-0.4, 6.8, 5.9], "O20": [3.27, 6.13, 12.15], "O21": [5.88, 5.68, 10.24], "O22": [7.92, 1.1, 1.67], "O23": [0.51, 3.39, 12.7], "O24": [0.62, 9.84, 10.34], "O25": [-3.66, 6.85, 10.05], "O26": [6.2, 7.37, 2.68], "O27": [7.21, 4.53, 8.21], "O28": [2.78, 0.08, 9.19], "O29": [3.03, 1.44, 2.77], "O30": [1.18, 8.39, 12.4], "O31": [1.45, 4.8, 10.67], "O32": [3.33, 8.43, 0.15], "O33": [3.04, 2.9, 9.39], "O34": [4.44, 5.93, 4.45], "O35": [-1.07, 6.34, 11.54], "O36": [5.82, 9.74, 0.2], "O37": [1.35, 10.52, 0.43], "O38": [5.23, 7.59, 11.85], "O39": [3.17, 3.33, 4.43], "O40": [10.3, -0.29, 13.79], "O41": [6.89, 9.04, 7.17], "O42": [3.28, 7.71, 6.97], "O43": [6.28, 10.46, 12.46], "O44": [9.88, 5.69, 12.91], "O45": [1.31, 8.28, 1.88], "O46": [0.8, 8.83, 7.28], "O47": [7.24, 1.49, 10.84], "O48": [0.71, 10.76, 3.5], "O49": [3.08, -0.27, 13.44], "O50": [-1.12, 8.32, 9.1], "O51": [8.71, 9.03, 11.07], "O52": [9.65, 8.48, 6.99], "O53": [9.69, 0.83, 11.44], "O54": [10.35, 3.34, 11.51], "O55": [5.14, 7.86, 8.94], "O56": [5.92, 6.74, 6.68], "O57": [3.69, 9.47, 12.51], "O58": [5.3, 1.23, 9.15], "O59": [9.88, 8.29, 13.41], "O60": [4.44, -0.23, 11.14], "O61": [8.25, 2.56, 13.21], "O62": [5.25, 0.45, 1.33], "O63": [0.55, 3.44, 8.47], "O64": [4.39, 2.77, 0.71], "O65": [1.24, 6.07, 7.99], "O66": [1.91, 1.93, 0.27], "O67": [0.2, -0.36, 9.06], "O68": [4.63, 2.32, 11.52], "O69": [2.16, 1.4, 11.48], "O70": [-0.5, 0.79, 12.27], "O71": [8.54, 5.88, 6.47], "O72": [5.73, 7.0, 0.08], "O73": [8.07, 6.54, 11.33], "O74": [2.95, 8.22, 10.38], "O75": [3.34, 9.81, 3.1], "O76": [7.71, 7.84, 4.97], "O77": [8.01, 3.16, 5.9], "O78": [7.95, 3.98, 10.74], "O79": [5.28, 4.11, 6.17], "O80": [11.86, 4.17, 8.28], "O81": [4.6, 10.06, 7.61], "W82": [3.67, 4.66, 5.5], "W83": [8.65, 2.47, 11.57], "W84": [4.74, 2.51, 13.33], "W85": [8.14, 7.74, 6.88], "W86": [-2.12, 6.05, 13.2], "W87": [4.94, 8.34, 6.91], "W88": [11.49, 5.44, 9.33], "W89": [2.47, 1.43, 4.72], "W90": [1.18, 7.13, 6.41], "W91": [7.0, 0.33, 0.49], "W92": [0.9, 1.63, 12.73], "W93": [4.37, 6.98, 10.23], "W94": [9.6, 7.51, 11.92], "W95": [9.35, -0.67, 12.45], "W96": [2.31, 9.73, 11.35], "W97": [3.53, 1.15, 1.07], "W98": [1.75, 9.27, 3.33], "W99": [6.15, 7.06, 4.34], "W100": [7.21, 4.58, 6.31], "W101": [3.75, 1.37, 10.01], "W102": [7.6, 5.56, 9.77], "W103": [1.95, 4.88, 12.42], "W104": [5.0, 8.32, -0.67], "W105": [-0.01, 9.82, 8.62], "W106": [1.42, 8.78, -0.11], "W107": [7.07, 0.12, 9.47], "Re108": [1.88, 4.44, 8.73]}}, "gap_in_hse06_ev": 3.59, "gap_in_r2scan_ev": 2.62, "levels": [{"charges": "+1/0", "above_valence_edge_in_hse06_ev": 2.01, "below_conduction_edge_in_hse06_ev": 1.58, "above_valence_edge_in_r2scan_ev": 1.53}, {"charges": "0/−1", "above_valence_edge_in_hse06_ev": 2.9, "below_conduction_edge_in_hse06_ev": 0.69, "above_valence_edge_in_r2scan_ev": 2.26}, {"charges": "−1/−2", "above_valence_edge_in_hse06_ev": 3.12, "below_conduction_edge_in_hse06_ev": 0.47, "above_valence_edge_in_r2scan_ev": 2.56, "notes_on_hse06": ["Here a carrier lies mainly on the film's atoms beyond the defect's first neighbours at charge −2, in a trap that the film has anyway or that the defect made."]}, {"charges": "−2/−3", "above_valence_edge_in_hse06_ev": 3.61, "below_conduction_edge_in_hse06_ev": -0.02, "above_valence_edge_in_r2scan_ev": 2.83, "notes_on_hse06": ["Here it lies above the conduction edge, so charge −3 is at best metastable.", "Here a carrier lies mainly on the film's atoms beyond the defect's first neighbours at charge −2 and −3, in a trap that the film has anyway or that the defect made."]}], "vertical_levels": [{"from_charge": "+1", "to_charge": "0", "above_valence_edge_in_hse06_ev": 3.14, "below_conduction_edge_in_hse06_ev": 0.45}, {"from_charge": "0", "to_charge": "+1", "above_valence_edge_in_hse06_ev": 0.94, "below_conduction_edge_in_hse06_ev": 2.65}, {"from_charge": "0", "to_charge": "−1", "above_valence_edge_in_hse06_ev": 3.73, "below_conduction_edge_in_hse06_ev": -0.14, "notes_on_hse06": ["Here it lies within the conduction band."]}, {"from_charge": "−1", "to_charge": "0", "above_valence_edge_in_hse06_ev": 2.12, "below_conduction_edge_in_hse06_ev": 1.47}], "u_by_charge_in_hse06_ev": {"0": 0.89}, "gained_by_the_glass_itself_in_hse06_ev": 0.13, "gained_by_the_glass_itself_in_r2scan_ev": 0.01, "states_in_hse06": [{"charge": "+1", "unpaired_electrons": 0, "lowest_of_the_charges_tried_at_fermi_levels": "below 2.01 eV", "formation_energy_in_r2scan_ev": 0.85, "correction_included_in_hse06_ev": 0.08, "bonds_of_the_added_Re": "O at 1.66, O at 1.78, O at 1.79, O at 1.96, O at 2.02, O at 2.10 Å", "other_minima": [{"uncorrected_energy_over_this_in_hse06_ev": 0.08, "unpaired_electrons": 0}], "unpaired_electrons_tried_in_either_method": [0], "starts": {"HSE06": 2, "r²SCAN": 8}, "largest_force_ev_per_angstrom": 0.04, "relaxed_positions_of_atoms_that_moved_over_0.15_angstrom": {"O1": [7.76, -0.94, 10.45], "O2": [1.52, 8.16, 4.79], "O3": [3.04, 4.22, 7.32], "O4": [10.69, 8.24, 13.03], "O6": [5.75, 1.03, 13.84], "O9": [2.18, 5.7, 5.67], "O13": [3.67, 5.62, 9.53], "O14": [5.67, 3.75, 13.75], "O15": [8.06, 7.13, 8.48], "O19": [-0.31, 6.65, 6.14], "O21": [6.19, 5.98, 10.21], "O22": [7.66, 1.1, 2.02], "O25": [-3.52, 6.71, 9.66], "O26": [6.11, 7.3, 2.57], "O27": [7.28, 4.67, 8.1], "O29": [2.84, 1.4, 2.74], "O34": [4.39, 5.82, 4.34], "O35": [-1.27, 6.47, 11.53], "O40": [10.44, 0.0, 14.19], "O41": [6.9, 9.04, 6.99], "O43": [6.32, 10.68, 12.83], "O44": [9.83, 5.66, 13.13], "O47": [7.26, 1.59, 10.65], "O50": [-0.97, 8.13, 9.07], "O51": [8.52, 9.12, 11.62], "O52": [9.67, 8.6, 6.63], "O53": [9.55, 0.85, 11.7], "O59": [8.12, 7.73, 13.98], "O61": [8.0, 2.77, 13.05], "O62": [5.09, 0.44, 1.4], "O63": [0.76, 3.53, 8.48], "O64": [4.23, 2.73, 0.74], "O65": [1.46, 6.06, 8.13], "O67": [0.13, -0.52, 9.24], "O70": [-0.64, 0.88, 12.2], "O71": [8.6, 5.94, 6.26], "O73": [8.69, 6.62, 11.01], "O76": [7.69, 7.86, 4.76], "O78": [8.07, 4.07, 10.57], "O80": [12.13, 3.85, 8.3], "O81": [4.64, 10.1, 7.39], "W85": [8.2, 7.81, 6.66], "W88": [11.61, 5.21, 9.15], "W91": [6.89, 0.36, 0.74], "W93": [4.51, 7.04, 10.2], "W94": [9.17, 7.55, 12.66], "W95": [9.42, -0.48, 12.94], "W97": [3.37, 1.13, 1.06], "W102": [7.86, 5.71, 9.63], "Re108": [2.06, 4.51, 8.77]}}, {"charge": "0", "unpaired_electrons": 1, "carriers": "on or beside the defect", "lowest_of_the_charges_tried_at_fermi_levels": "above 2.01 eV and below 2.90 eV", "formation_energy_in_r2scan_ev": 2.37, "bonds_of_the_added_Re": "O at 1.65, O at 1.86, O at 1.91, O at 1.99, O at 2.03, O at 2.09 Å", "atoms_with_most_spin": [{"atom": "Re108", "spin": 0.67}], "other_minima": [{"uncorrected_energy_over_this_in_hse06_ev": 0.12, "unpaired_electrons": 1}], "unpaired_electrons_tried_in_either_method": [1], "starts": {"HSE06": 3, "r²SCAN": 7}, "largest_force_ev_per_angstrom": 0.013, "relaxed_positions_of_atoms_that_moved_over_0.15_angstrom": {"O2": [1.55, 8.17, 4.78], "O3": [3.19, 4.29, 7.26], "O4": [10.64, 8.26, 12.97], "O6": [5.72, 1.02, 13.81], "O13": [3.68, 5.62, 9.57], "O14": [5.66, 3.75, 13.77], "O15": [8.09, 7.14, 8.45], "O16": [6.92, 5.39, 4.41], "O19": [-0.31, 6.63, 6.11], "O21": [6.22, 5.98, 10.17], "O22": [7.68, 1.1, 1.94], "O25": [-3.5, 6.7, 9.61], "O26": [6.1, 7.35, 2.57], "O27": [7.31, 4.66, 8.05], "O29": [2.85, 1.42, 2.75], "O35": [-1.3, 6.52, 11.55], "O40": [10.34, -0.09, 14.11], "O41": [6.94, 9.07, 7.01], "O43": [6.25, 10.65, 12.72], "O44": [9.81, 5.68, 13.15], "O47": [7.24, 1.58, 10.7], "O50": [-0.97, 8.15, 9.06], "O51": [8.48, 9.09, 11.51], "O52": [9.69, 8.63, 6.6], "O53": [9.56, 0.88, 11.67], "O56": [5.98, 6.79, 6.54], "O59": [8.06, 7.75, 13.89], "O61": [8.02, 2.82, 13.06], "O62": [5.09, 0.44, 1.39], "O63": [0.79, 3.56, 8.44], "O64": [4.22, 2.73, 0.73], "O65": [1.51, 6.13, 8.07], "O66": [1.8, 1.85, 0.19], "O67": [0.19, -0.54, 9.09], "O70": [-0.61, 0.87, 12.17], "O71": [8.62, 5.97, 6.23], "O73": [8.73, 6.58, 10.96], "O76": [7.69, 7.9, 4.75], "O77": [8.15, 3.25, 5.78], "O78": [8.07, 4.05, 10.52], "O79": [5.41, 4.11, 6.04], "O80": [12.17, 3.85, 8.34], "O81": [4.68, 10.1, 7.45], "W85": [8.21, 7.84, 6.62], "W87": [5.0, 8.39, 6.78], "W88": [11.63, 5.22, 9.15], "W91": [6.87, 0.34, 0.69], "W93": [4.51, 7.05, 10.2], "W94": [9.14, 7.55, 12.6], "W95": [9.35, -0.52, 12.83], "W97": [3.36, 1.12, 1.07], "W100": [7.32, 4.65, 6.17], "W102": [7.87, 5.71, 9.57], "Re108": [2.12, 4.47, 8.77]}}, {"charge": "−1", "unpaired_electrons": 0, "carriers": "on or beside the defect", "lowest_of_the_charges_tried_at_fermi_levels": "above 2.90 eV and below 3.12 eV", "formation_energy_in_r2scan_ev": 4.63, "correction_included_in_hse06_ev": -0.01, "bonds_of_the_added_Re": "O at 1.64, O at 1.93, O at 1.98, O at 1.99, O at 2.08, O at 2.10 Å", "other_minima": [{"uncorrected_energy_over_this_in_hse06_ev": 0.07, "unpaired_electrons": 0}, {"uncorrected_energy_over_this_in_hse06_ev": 0.24, "unpaired_electrons": 2, "carriers": "some trapped elsewhere in the film"}], "unpaired_electrons_tried_in_either_method": [0, 2], "starts": {"HSE06": 5, "r²SCAN": 13}, "largest_force_ev_per_angstrom": 0.045, "relaxed_positions_of_atoms_that_moved_over_0.15_angstrom": {"O3": [3.26, 4.31, 7.2], "O4": [10.65, 8.27, 12.83], "O6": [5.73, 0.99, 13.79], "O12": [3.29, 1.15, 6.16], "O13": [3.67, 5.6, 9.57], "O14": [5.67, 3.73, 13.79], "O15": [8.08, 7.14, 8.43], "O16": [6.96, 5.48, 4.34], "O19": [-0.31, 6.66, 6.05], "O20": [3.29, 6.09, 12.31], "O21": [6.22, 5.94, 10.11], "O22": [7.74, 1.07, 1.88], "O24": [0.7, 9.69, 10.31], "O25": [-3.48, 6.72, 9.56], "O26": [6.03, 7.48, 2.57], "O27": [7.34, 4.66, 7.97], "O35": [-1.31, 6.58, 11.55], "O40": [10.29, -0.17, 13.98], "O42": [3.35, 7.8, 6.86], "O43": [6.23, 10.6, 12.64], "O44": [9.8, 5.71, 13.14], "O50": [-0.94, 8.15, 9.04], "O51": [8.45, 9.05, 11.37], "O52": [9.68, 8.68, 6.57], "O53": [9.58, 0.91, 11.62], "O56": [5.99, 6.83, 6.53], "O59": [8.07, 7.8, 13.81], "O61": [8.05, 2.9, 13.04], "O63": [0.78, 3.55, 8.41], "O64": [4.24, 2.7, 0.73], "O65": [1.51, 6.14, 7.98], "O66": [1.82, 1.81, 0.2], "O67": [0.19, -0.55, 9.09], "O71": [8.62, 6.03, 6.19], "O73": [8.73, 6.52, 10.93], "O76": [7.65, 7.98, 4.75], "O77": [8.17, 3.3, 5.65], "O78": [8.09, 4.01, 10.42], "O79": [5.46, 4.16, 5.94], "O80": [12.19, 3.85, 8.37], "W83": [8.58, 2.59, 11.48], "W85": [8.2, 7.88, 6.59], "W88": [11.64, 5.24, 9.15], "W91": [6.89, 0.31, 0.65], "W93": [4.51, 7.03, 10.19], "W94": [9.13, 7.56, 12.5], "W95": [9.3, -0.56, 12.68], "W97": [3.39, 1.08, 1.08], "W99": [6.08, 7.12, 4.2], "W100": [7.32, 4.69, 6.07], "W102": [7.87, 5.69, 9.49], "Re108": [2.13, 4.42, 8.77]}}, {"charge": "−2", "unpaired_electrons": 1, "carriers": "some trapped elsewhere in the film", "lowest_of_the_charges_tried_at_fermi_levels": "above 3.12 eV", "formation_energy_in_r2scan_ev": 7.19, "correction_included_in_hse06_ev": -0.07, "bonds_of_the_added_Re": "O at 1.64, O at 1.94, O at 1.98, O at 1.99, O at 2.06, O at 2.10 Å", "atoms_with_most_spin": [{"atom": "W97", "spin": 0.44, "from_the_added_atom_angstrom": 7.8, "bonds": "O at 1.79, O at 1.91, O at 1.94, O at 1.95, O at 1.99, O at 1.99 Å"}, {"atom": "W106", "spin": 0.15, "from_the_added_atom_angstrom": 6.5, "bonds": "O at 1.78, O at 1.83, O at 1.84, O at 1.96, O at 2.04, O at 2.06 Å"}, {"atom": "W91", "spin": 0.12, "from_the_added_atom_angstrom": 8.7, "bonds": "O at 1.68, O at 1.87, O at 1.90, O at 1.95, O at 2.00, O at 2.32 Å"}], "other_minima": [{"uncorrected_energy_over_this_in_hse06_ev": 0.14, "unpaired_electrons": 1}, {"uncorrected_energy_over_this_in_hse06_ev": 0.74, "unpaired_electrons": 3}, {"uncorrected_energy_over_this_in_hse06_ev": 0.8, "unpaired_electrons": 3}], "unpaired_electrons_tried_in_either_method": [1, 3], "starts": {"HSE06": 6, "r²SCAN": 15}, "largest_force_ev_per_angstrom": 0.022, "relaxed_positions_of_atoms_that_moved_over_0.15_angstrom": {"O3": [3.27, 4.32, 7.22], "O4": [10.65, 8.25, 12.87], "O11": [12.06, 4.46, -0.25], "O13": [3.68, 5.6, 9.58], "O14": [5.67, 3.67, 13.96], "O15": [8.1, 7.17, 8.38], "O16": [6.94, 5.49, 4.32], "O19": [-0.32, 6.66, 6.07], "O21": [6.23, 5.96, 10.07], "O22": [7.75, 1.02, 1.94], "O24": [0.67, 9.67, 10.33], "O25": [-3.47, 6.76, 9.55], "O26": [5.97, 7.47, 2.55], "O27": [7.36, 4.68, 7.94], "O29": [2.87, 1.4, 2.79], "O35": [-1.31, 6.58, 11.56], "O40": [10.32, -0.12, 14.08], "O41": [6.92, 9.12, 7.01], "O43": [6.26, 10.61, 12.68], "O44": [9.75, 5.7, 13.1], "O47": [7.25, 1.62, 10.72], "O50": [-0.9, 8.12, 9.04], "O51": [8.47, 9.1, 11.43], "O52": [9.66, 8.71, 6.5], "O53": [9.56, 0.93, 11.68], "O56": [5.99, 6.84, 6.51], "O59": [8.06, 7.78, 13.83], "O61": [8.03, 2.96, 13.01], "O63": [0.79, 3.55, 8.39], "O64": [4.19, 2.72, 0.69], "O65": [1.51, 6.15, 8.0], "O66": [1.77, 1.8, 0.18], "O67": [0.17, -0.59, 9.11], "O68": [4.6, 2.2, 11.63], "O70": [-0.65, 0.91, 12.18], "O71": [8.62, 6.05, 6.14], "O73": [8.72, 6.59, 10.9], "O76": [7.62, 7.99, 4.71], "O77": [8.17, 3.32, 5.62], "O78": [8.11, 4.06, 10.41], "O79": [5.46, 4.16, 5.93], "O80": [12.17, 3.83, 8.38], "W83": [8.6, 2.63, 11.47], "W84": [4.67, 2.41, 13.49], "W85": [8.19, 7.9, 6.55], "W86": [-2.23, 6.13, 13.31], "W88": [11.65, 5.24, 9.15], "W91": [6.87, 0.29, 0.71], "W93": [4.49, 7.05, 10.18], "W94": [9.12, 7.56, 12.52], "W95": [9.33, -0.52, 12.78], "W97": [3.35, 1.02, 1.1], "W99": [6.05, 7.12, 4.19], "W100": [7.32, 4.7, 6.05], "W102": [7.88, 5.72, 9.47], "Re108": [2.12, 4.43, 8.78]}}, {"charge": "−3", "unpaired_electrons": 0, "carriers": "some trapped elsewhere in the film", "formation_energy_in_r2scan_ev": 10.02, "correction_included_in_hse06_ev": -0.07, "bonds_of_the_added_Re": "O at 1.65, O at 1.94, O at 1.98, O at 1.99, O at 2.06, O at 2.08 Å", "trapped_pairs": [{"what": "a pair of electrons", "mainly_on": [{"atom": "W97", "share": 0.18, "from_the_added_atom_angstrom": 7.9, "bonds": "O at 1.80, O at 1.88, O at 1.88, O at 1.99, O at 1.99, O at 2.02 Å"}, {"atom": "W106", "share": 0.18, "from_the_added_atom_angstrom": 6.4, "bonds": "O at 1.78, O at 1.89, O at 1.90, O at 1.93, O at 2.04, O at 2.06 Å"}, {"atom": "W91", "share": 0.12, "from_the_added_atom_angstrom": 8.7, "bonds": "O at 1.68, O at 1.88, O at 1.89, O at 1.98, O at 2.01, O at 2.38 Å"}, {"atom": "W104", "share": 0.11, "from_the_added_atom_angstrom": 6.0, "bonds": "O at 1.67, O at 1.86, O at 1.89, O at 1.98, O at 2.11, O at 2.30 Å"}]}], "other_minima": [{"uncorrected_energy_over_this_in_hse06_ev": 0.04, "unpaired_electrons": 2}, {"uncorrected_energy_over_this_in_hse06_ev": 0.1, "unpaired_electrons": 2}, {"uncorrected_energy_over_this_in_hse06_ev": 0.11, "unpaired_electrons": 0}, {"uncorrected_energy_over_this_in_hse06_ev": 0.17, "unpaired_electrons": 2}, {"uncorrected_energy_over_this_in_hse06_ev": 0.65, "unpaired_electrons": 4}, {"uncorrected_energy_over_this_in_hse06_ev": 0.73, "unpaired_electrons": 4}], "unpaired_electrons_tried_in_either_method": [0, 2, 4], "starts": {"HSE06": 8, "r²SCAN": 15}, "largest_force_ev_per_angstrom": 0.016, "relaxed_positions_of_atoms_that_moved_over_0.15_angstrom": {"O1": [7.82, -0.87, 10.38], "O3": [3.23, 4.31, 7.22], "O4": [10.74, 8.21, 12.8], "O7": [8.26, 0.72, 8.17], "O11": [11.97, 4.43, -0.25], "O12": [3.24, 1.11, 6.14], "O13": [3.65, 5.6, 9.56], "O14": [5.67, 3.62, 14.06], "O15": [8.09, 7.19, 8.33], "O16": [6.9, 5.46, 4.3], "O17": [5.02, 8.61, 4.94], "O19": [-0.35, 6.68, 6.07], "O21": [6.19, 5.97, 9.99], "O22": [7.74, 0.99, 2.02], "O24": [0.63, 9.69, 10.35], "O25": [-3.47, 6.83, 9.6], "O26": [5.92, 7.42, 2.52], "O27": [7.38, 4.69, 7.93], "O29": [2.88, 1.41, 2.81], "O35": [-1.28, 6.54, 11.55], "O40": [10.42, 0.01, 14.21], "O41": [6.9, 9.12, 6.94], "O42": [3.32, 7.77, 6.82], "O43": [6.34, 10.65, 12.77], "O44": [9.71, 5.71, 13.02], "O47": [7.34, 1.67, 10.56], "O48": [0.56, 10.74, 3.5], "O50": [-0.88, 8.09, 9.05], "O51": [8.55, 9.2, 11.52], "O52": [9.63, 8.71, 6.43], "O53": [9.54, 0.94, 11.73], "O55": [5.12, 7.94, 8.78], "O56": [5.98, 6.84, 6.47], "O59": [8.2, 7.86, 13.9], "O61": [8.0, 2.96, 12.97], "O63": [0.77, 3.55, 8.4], "O64": [4.16, 2.71, 0.67], "O65": [1.47, 6.14, 8.0], "O66": [1.75, 1.75, 0.2], "O67": [0.14, -0.62, 9.14], "O68": [4.62, 2.18, 11.64], "O70": [-0.66, 0.93, 12.19], "O71": [8.59, 6.05, 6.1], "O73": [8.61, 6.71, 10.89], "O76": [7.59, 7.97, 4.66], "O77": [8.13, 3.31, 5.62], "O78": [8.1, 4.14, 10.43], "O79": [5.43, 4.16, 5.94], "O80": [12.1, 3.81, 8.35], "O81": [4.63, 10.15, 7.38], "W83": [8.62, 2.67, 11.43], "W84": [4.69, 2.38, 13.52], "W85": [8.16, 7.89, 6.5], "W86": [-2.2, 6.15, 13.32], "W87": [4.96, 8.43, 6.76], "W88": [11.65, 5.23, 9.16], "W91": [6.9, 0.28, 0.75], "W93": [4.45, 7.08, 10.15], "W94": [9.17, 7.59, 12.53], "W95": [9.43, -0.43, 12.92], "W97": [3.35, 0.95, 1.13], "W99": [6.02, 7.09, 4.16], "W100": [7.29, 4.7, 6.05], "W102": [7.86, 5.77, 9.47], "W106": [1.48, 8.61, -0.11], "W107": [7.09, 0.22, 9.28], "Re108": [2.11, 4.43, 8.8]}}]}